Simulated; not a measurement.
{"formula": "CrFe5Co6", "space_group": "Immm", "property": "relaxed structure and formation energy", "method": {"name": "r²SCAN", "program": "dft", "known_error": "On magnetic metals in our tests, it missed measured formation enthalpies by 0.08 eV per atom and volumes by 2% on average. Its competing phases and elements may have used any of our builds. Put on one zero, their energies agreed within 0.13 meV per atom in nine of ten, but about one magnetic run in fifty ended in another state."}, "notes": ["A learned potential took the relaxation's first steps, and DFT finished it. No distortion of lower symmetry was looked for, except any that an order of spins or orbitals brings, so the crystal may be unstable against one.", "The hull is built from a list of measured and predicted phases of these elements, in the same method. Most of those were relaxed by a learned potential and then loosely by DFT, which in a few left the potential's cell as it was.", "In our tests the cohesive energies of 22 transition metals missed by 0.4 eV per atom on average, and a compound carries its elements' errors in proportion.", "The states at the Fermi level are averaged over about 0.1 eV.", "A label such as Fe1 counts that element's sites, in the structure's order.", "Our list of phases has no other structure of this formula, so none was compared.", "r²SCAN puts the magnetic metals Cr, Fe and Co too low in energy beside many of their compounds, so one that has been made can seem unstable, most of all where that element is among its competing phases. In our tests, the formation energies of CoSb, Co₂P, Zr₂Co, HfCo₂, FeGe, FeSi and Cr₃Si lay about 0.1 to 0.2 eV per atom above measured ones, but those of Pt's alloys with Cr or Fe (CrPt₃, FePt, FePt₃ and Fe₃Pt) lay about as far below.", "r²SCAN can give a metal moments that are too large, or that the real one lacks, and can choose the wrong order."], "values": {"formation_energy_eV_per_atom": -0.144, "energy_above_hull_meV_per_atom": 39, "cohesive_energy_eV_per_atom": 4.74, "band_gap_eV": 0.0, "states_at_fermi_level_per_eV_per_atom": 0.3, "unenhanced_sommerfeld_coefficient_mJ_per_K2_per_mol_of_atoms": 0.71, "density_g_per_cm3": 8.25, "volume_Å3_per_atom": 11.49, "magnetic_order": "ferromagnetic", "kind_of_order_is_decided_in_this_method": true, "net_moment_μB_per_formula_unit": 27.72, "dimensions_of_bonding": 3, "is_polar": false, "nearest_neighbours_Å": {"Fe–Co": 2.45, "Cr–Co": 2.48}, "neighbours": {"Cr": "8 Co (4 at 2.48 and 4 at 2.49 Å) and 6 Fe (4 at 2.83 and 2 at 2.84 Å)", "Fe1": "8 Co (4 at 2.45 and 4 at 2.47 Å), 2 Cr at 2.84 Å and 4 Fe at 2.85 Å", "Fe2": "8 Co (4 at 2.45 and 4 at 2.46 Å) and 6 Fe (2 at 2.84 and 4 at 2.85 Å)", "Fe3": "8 Co (2 at 2.45, 2 at 2.46 and 4 at 2.47 Å), 2 Cr at 2.83 Å and 4 Fe (2 at 2.84 and 2 at 2.85 Å)", "Co1": "6 Fe (4 at 2.45 and 2 at 2.46 Å), 2 Cr at 2.48 Å and 6 Co (1 at 2.79, 4 at 2.86 and 1 at 2.89 Å)", "Co2": "7 Fe (2 at 2.45, 2 at 2.46 and 3 at 2.47 Å), 1 Cr at 2.49 Å and 6 Co (3 at 2.81, 2 at 2.86 and 1 at 2.87 Å)"}, "lowest_mixture_of_other_formulas": [{"formula": "Fe3Co4", "space_group": "I4/mmm", "share_of_atoms": 0.583, "formation_energy_eV_per_atom": -0.189, "structure_is_from": "Alexandria"}, {"formula": "FeCo", "space_group": "Pm-3m", "share_of_atoms": 0.333, "formation_energy_eV_per_atom": -0.219, "structure_is_from": "the Materials Project"}, {"formula": "Cr", "share_of_atoms": 0.083}], "energy_above_that_mixture_meV_per_atom": 39}, "structure": {"cell": {"a": 4.025, "b": 5.682, "c": 12.057}, "sites": [["Cr", "2a", 0, 0, 0], ["Fe", "2d", 0.5, 0, 0.5], ["Fe", "4i", 0, 0, 0.3331], ["Fe", "4j", 0.5, 0, 0.1652], ["Co", "4h", 0, 0.2459, 0.5], ["Co", "8l", 0, 0.2525, 0.1686]], "relaxed_in": "r²SCAN", "before_relaxation": {"source": "a calculated one from the Alexandria database", "space_group": "Immm", "cell": {"a": 4.037, "b": 5.692, "c": 12.094}, "sites": [["Cr", "2a", 0, 0, 0], ["Fe", "2d", 0.5, 0, 0.5], ["Fe", "4i", 0, 0, 0.3332], ["Fe", "4j", 0.5, 0, 0.1659], ["Co", "4h", 0, 0.2477, 0.5], ["Co", "8l", 0, 0.251, 0.1677]]}}, "notes_on_the_results": {"notes": ["The formation energy is relative to antiferromagnetic bcc Cr, ferromagnetic bcc Fe and ferromagnetic fcc Co (lower in r²SCAN than its usual form)."]}, "run_times": {"relaxation_and_ground_state": ["The learned potential PET-OMat, first guess at the structure, which DFT may not use (12 atoms): 9 s on 4 vCPUs (AMD EPYC).", "r²SCAN single point, 2 runs (12 atoms): 20 s (64 k-points, spin-polarised) and 21 s (320 k-points, light settings) on 4 vCPUs (Intel Xeon).", "r²SCAN single point, 52 runs (spin-polarised): from 12 s (12 atoms, 320 k-points, light settings) to 1.7 min (24 atoms, 160 k-points, light settings) on 16 vCPUs (Intel Xeon), summing to 27 min.", "r²SCAN relaxation, 4 runs (spin-polarised): from 20 s (12 atoms, 243 k-points, 6 steps) to 83 s (24 atoms, 140 k-points, 7 steps) on 16 vCPUs (Intel Xeon), summing to 2.6 min.", "r²SCAN single point with band energies (12 atoms, 576 k-points, bands at 249 k-points, spin-polarised): 39 s on 16 vCPUs (Intel Xeon).", "Together these used 8.1 vCPU-hours."]}}